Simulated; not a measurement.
{"formula": "Tl2Pb7", "space_group": "P-31m", "property": "relaxed structure and formation energy", "method": {"name": "r²SCAN", "program": "dft", "known_error": "On alloys and other crystals with few anions or none in our tests, it missed measured formation enthalpies by 0.05 eV per atom and volumes by 1.5% on average. Its competing phases and elements may have used any of our builds. Put on one zero, their energies agreed within 0.13 meV per atom in nine of ten, but about one magnetic run in fifty ended in another state."}, "notes": ["A learned potential took the relaxation's first steps, and DFT finished it. No distortion of lower symmetry was looked for, except any that an order of spins or orbitals brings, so the crystal may be unstable against one.", "The hull is built from a list of measured and predicted phases of these elements, in the same method. Most of those were relaxed by a learned potential and then loosely by DFT, which in a few left the potential's cell as it was.", "Without spin–orbit coupling, which lowers free atoms of Tl, Pb, Bi and Po, the cohesive energy is too high.", "The states at the Fermi level are averaged over about 0.1 eV.", "A label such as Pb1 counts that element's sites, in the structure's order.", "The formation energy is relative to hcp Tl and fcc Pb.", "Our list of phases has no other structure of this formula, so none was compared."], "structure": {"cell": {"a": 6.111, "c": 8.615}, "sites": [["Tl", "2c", "1/3", "2/3", 0], ["Pb", "1a", 0, 0, 0], ["Pb", "6k", 0.3299, 0, 0.335]], "relaxed_in": "r²SCAN", "before_relaxation": {"source": "a calculated one from the Alexandria database", "space_group": "P-31m", "cell": {"a": 6.037, "c": 8.908}, "sites": [["Tl", "2c", "1/3", "2/3", 0], ["Pb", "1a", 0, 0, 0], ["Pb", "6k", 0.3312, 0, 0.3326]]}}, "values": {"formation_energy_eV_per_atom": -0.007, "energy_above_hull_meV_per_atom": 5, "cohesive_energy_eV_per_atom": 2.66, "band_gap_eV": 0.0, "states_at_fermi_level_per_eV_per_atom": 0.45, "unenhanced_sommerfeld_coefficient_mJ_per_K2_per_mol_of_atoms": 1.06, "density_g_per_cm3": 11.08, "volume_Å3_per_atom": 30.96, "magnetic_order": "none", "formation_energy_with_spin_orbit_eV_per_atom": -0.007, "band_gap_with_spin_orbit_eV": 0.0, "states_at_fermi_level_with_spin_orbit_per_eV_per_atom": 0.48, "dimensions_of_bonding": 3, "is_polar": false, "nearest_neighbours_Å": {"Pb–Pb": 3.49, "Tl–Tl": 3.53}, "neighbours": {"Tl": "3 Tl at 3.53 Å and 9 Pb (3 at 3.53 and 6 at 3.54 Å) [cuboctahedron]", "Pb1": "6 Pb at 3.52 Å and 6 Tl at 3.53 Å [cuboctahedron]", "Pb2": "10 Pb (4 at 3.49, 2 at 3.52 and 4 at 3.55 Å) and 2 Tl at 3.54 Å [cuboctahedron]"}, "lowest_mixture_of_other_formulas": [{"formula": "Tl4Pb5", "space_group": "I4/mmm", "share_of_atoms": 0.5, "formation_energy_eV_per_atom": -0.023, "structure_is_from": "Alexandria"}, {"formula": "Pb", "share_of_atoms": 0.5}], "energy_above_that_mixture_meV_per_atom": 5}, "notes_on_the_results": {"notes": ["The values with spin–orbit coupling rest on a further run, with no atom moved. All the others leave it out. The coupling's change in the states at the Fermi level is only rough, above all near a band's edge, since its tetrahedra aren't corrected for the bands' curvature.", "The relaxed crystal is itself among the listed phases, one from Alexandria.", "No moments survive from a start with parallel spins."]}, "run_times": {"relaxation_and_ground_state": ["The learned potential PET-MAD, first guess at the structure, which DFT may not use (9 atoms): 8 s on 4 vCPUs (Intel Xeon).", "r²SCAN single point, 3 runs (9 atoms): from 8 s (144 k-points, light settings) to 14 s (144 k-points, spin-polarised, light settings) on 4 vCPUs (Intel Xeon), summing to 32 s.", "r²SCAN relaxation, 2 runs (9 atoms): 9 s (384 k-points, 4 steps) and 12 s (180 k-points, 5 steps) on 16 vCPUs.", "r²SCAN single point with band energies (9 atoms, 245 k-points, bands at 124 k-points): 9 s on 16 vCPUs (Intel Xeon).", "r²SCAN single point with density of states (9 atoms, 81 k-points, 648-point k-mesh for the density of states): 17 s on 4 vCPUs (Intel Xeon).", "r²SCAN+SOC single point with density of states (9 atoms, 81 k-points, 648-point k-mesh for the density of states): 32 s on 16 vCPUs (Intel Xeon).", "Together these used 20 vCPU-minutes."]}}